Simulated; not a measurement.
{"formula": "Ti2CoRhAs2", "space_group": "Pm", "property": "band gap under pressure", "method": {"name": "r²SCAN, from cells of slightly less and more volume with the shape and atoms relaxed, at 0 K", "program": "dft", "known_error": "In our tests of r²SCAN on nine mostly stiff crystals without moments, the gap's dE/d ln V was on average 1.0 eV from the measured one and its dE/dP 7 meV per GPa, though a soft crystal's error per GPa can be many times that."}, "notes": ["The remaining notes are on the crystal's structure and ground state.", "r²SCAN puts the magnetic metals Cr, Fe and Co too low in energy beside many of their compounds, so one that has been made can seem unstable, most of all where that element is among its competing phases."], "caution": "Some of these results are doubtful; see the notes after them.", "structure": {"cell": {"a": 7.015, "b": 4.027, "c": 13.42, "beta": 99.64}, "sites": [["Ti", "1a", 0, 0, 0], ["Ti", "1a", 0.2406, 0, 0.7489], ["Ti", "1a", 0.4881, 0, 0.4868], ["Ti", "1a", 0.7526, 0, 0.2481], ["Ti", "1b", 0.2358, 0.5, 0.246], ["Ti", "1b", 0.48, 0.5, 0.9934], ["Ti", "1b", 0.7389, 0.5, 0.7446], ["Ti", "1b", 0.9893, 0.5, 0.4869], ["Co", "1a", 0.0566, 0, 0.1851], ["Co", "1a", 0.2997, 0, 0.9334], ["Co", "1a", 0.8048, 0, 0.4281], ["Co", "1b", 0.3011, 0.5, 0.4268], ["Rh", "1a", 0.5505, 0, 0.6794], ["Rh", "1b", 0.052, 0.5, 0.681], ["Rh", "1b", 0.555, 0.5, 0.1831], ["Rh", "1b", 0.8036, 0.5, 0.9345], ["As", "1a", 0.1178, 0, 0.3683], ["As", "1a", 0.3564, 0, 0.1178], ["As", "1a", 0.6037, 0, 0.8719], ["As", "1a", 0.8619, 0, 0.6089], ["As", "1b", 0.1236, 0.5, 0.8731], ["As", "1b", 0.3599, 0.5, 0.6081], ["As", "1b", 0.6179, 0.5, 0.3731], ["As", "1b", 0.8788, 0.5, 0.1252]], "relaxed_in": "r²SCAN", "starting_structure": "a calculated one from the Open Quantum Materials Database"}, "values": {"gap_slope_with_pressure_meV_per_GPa": 4.6, "gap_slope_with_log_volume_eV": -0.79, "least_direct_gap_slope_with_log_volume_eV": -0.36, "hydrostatic_bulk_modulus_GPa": 172}, "ground_state": {"method": "r²SCAN", "program": "dft", "energy_above_hull_meV_per_atom": 17, "band_gap_eV": 1.01, "magnetic_order": "none"}, "notes_on_the_results": {"notes": ["With 2% less and more volume (steps of 0.02 in ln V), and the shape and atoms relaxed, the pressure changes by +3.60 and −3.29 GPa, which is a bulk modulus of 172 GPa. Each 1% of volume changes a by 0.33%, b by 0.34% and c by 0.33%, and the angles too.", "The r²SCAN gap changes by +16 meV when squeezed and by −16 meV when stretched, so dE/d ln V is −0.79 eV and dE/dP is 4.6 meV per GPa.", "The least direct gap changes by +6 meV when squeezed and by −8 meV when stretched, so its dE/d ln V is −0.36 eV and its dE/dP is 2.1 meV per GPa.", "A slope of under 1 eV in the volume is within the method's error, so even its sign is unsure.", "The remaining notes are on the crystal's structure and ground state.", "At its size, the gap in r²SCAN is typically 20 to 40% too narrow, by our tests, and can be under half the real one."]}, "run_times": {"this_property": ["r²SCAN relaxation in a fixed cell, 7 runs (24 atoms, 120 k-points): from 46 s (1 step) to 3.0 min (3 steps) on 16 vCPUs, summing to 13 min.", "r²SCAN single point with band energies, 3 runs (24 atoms, 30 k-points, bands at 46 k-points): 33 to 39 s each on 16 vCPUs (Intel Xeon), summing to 1.8 min.", "Together these used 4.0 vCPU-hours."]}}